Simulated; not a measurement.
{"formula": "EuGd(PO4)2", "space_group": "I-4m2", "property": "orbital make-up of the electronic states", "method": {"name": "r²SCAN, with Löwdin's projections of the states", "program": "our DFT code", "known_error": "In our tests on 61 crystals, our DFT code and VASP agreed within 0.05 eV on a centre and 1 point on a share nine times in ten, but another choice of orbitals often changes a share by 10 to 60% of itself, and typically moves a centre by 0.1 eV, or by 0.3 for an early metal's d and 0.7 for a metal's p."}, "notes": ["Our DFT code projects the states on free atoms' orbitals, made orthogonal by Löwdin's method, and our own script averages over energy, so counts and shares are approximate.", "The remaining notes are on the crystal's structure and ground state.", "r²SCAN puts Eu's filled 4f levels too high, which narrows the gap of a compound of divalent Eu or closes it, and its volume can be 5% too small. It also binds trivalent Eu too weakly, by about 0.6 eV for each Eu atom beyond its usual error, in our test against measurement.", "Beside the open 4f shell of trivalent Ce, Eu or Yb, the gap in r²SCAN usually opens at the 4f levels, and was 4 to 8 times too narrow in our tests on five oxides.", "r²SCAN can choose the wrong magnetic order, or give one to a crystal that really has none."], "caution": "The crystal's structure or ground state is in some doubt; see the notes after the results.", "structure": {"cell": {"a": 7.013, "c": 6.115}, "sites": [["Eu", "2a", 0, 0, 0], ["Gd", "2c", 0, 0.5, 0.25], ["P", "2b", 0, 0, 0.5], ["P", "2d", 0, 0.5, 0.75], ["O", "8i", 0.1731, 0, 0.6557], ["O", "8i", 0.3277, 0, 0.0934]], "relaxed_in": "r²SCAN", "starting_structure": "a calculated one, made by putting other elements into a structure from the Materials Project or the Crystallography Open Database and relaxing it with the learned potential PET-OMat"}, "values": {"filled_shells": null, "shares_of_the_band_edges_percent": null}, "ground_state": {"method": "r²SCAN", "program": "our DFT code", "energy_above_hull_meV_per_atom": 3, "magnetic_order": "ferromagnetic", "kind_of_order_is_decided_in_this_method": false}, "notes_on_the_results": {"notes": ["A run for this analysis departs from the ground state's: a moment differs by 11.89 μB. So one of the two isn't converged, or they are in different states. For that reason its figures, which follow, don't count as the crystal's values. Filled states per atom, of the shells that this analysis covers, with their centre, and in brackets their mean energies around the 10% and the 90% mark: Eu 5d, 1.2 electrons at −3.39 eV (−6.19 to −1.05); Eu 4f, 6.1 electrons at −0.95 eV (−1.78 to −0.21); Gd 5d, 1.1 electrons at −3.34 eV (−6.15 to −1.04); Gd 4f, 7.1 electrons at −2.22 eV (−2.58 to −1.71); P 3p, 1.0 electrons at −5.03 eV (−5.51 to −3.21); O 2p, 4.9 electrons at −2.59 eV (−5.73 to −0.49). Energies are from the valence-band top, and states are counted down to −12 eV. A shell may have gaps between its marks, and a little weight in a distant band can pull either one far out. The d shells of Eu and Gd are wide enough to take in part of their neighbours' states, so their counts can be too high.", "A run for this analysis departs from the ground state's: a moment differs by 11.89 μB. So one of the two isn't converged, or they are in different states. For that reason its figures, which follow, don't count as the crystal's values. States within 0.3 eV of the valence-band top: 69% O 2p, 28% Eu 4f and 1% Gd 4f. The highest filled state itself is 70% O 2p and 27% Eu 4f. States within 0.3 eV of the conduction-band bottom: 91% Eu 4f and 7% O 2p. The lowest empty state itself is 91% Eu 4f, 7% O 2p and 1% Eu 5d. The analysis covers only Eu 5d, Eu 4f, Gd 5d, Gd 4f, P 3p and O 2p, so any other shell, such as the s of Eu and Gd, counts among the other orbitals, however large its part. The other spin's edge lies 0.17 eV below the top and 3.82 eV above the bottom. The top and the bottom have the same spin.", "The remaining notes are on the crystal's structure and ground state.", "Its Eu has a moment of about 6 μB, which marks it as trivalent, or nearly so. The real trivalent ion has no moment in its ground state, since its orbital moment, which is left out here, cancels its spin. r²SCAN also puts its one empty majority-spin 4f level at or just above the Fermi level, which closes any real gap or makes it far too narrow.", "The magnetic order is undecided, since the lowest states are too close to rank with confidence.", "A distortion to a lower symmetry shifts atoms by up to 0.02 Å, which is averaged out in the structure that is given."]}, "run_times": {"this_property": ["Our DFT code, r²SCAN single point with density of states, 2 runs (24 atoms, 576-point k-mesh for the density of states, spin-polarised): 4.8 min (80 k-points) and 26 min (252 k-points) on 16 vCPUs."]}}